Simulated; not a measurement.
{"formula": "HfRh", "space_group": "Pm-3m", "property": "dilute substitutional solute", "of": {"solute": "Sr"}, "method": {"name": "r²SCAN supercell, relaxed in a fixed cell and corrected for its strain", "program": "dft", "known_error": "In pure non-magnetic metals, plain r²SCAN missed 22 measured heats of solution by 0.13 eV on average and up to 0.5, 32 changes of volume by 0.6 Å³ and up to 3.8, with transition metals' the worst, and 18 bindings with a vacancy by 0.07 eV and up to 0.2, and all three heats at saturation were 0.3 to 0.7 eV too high; no compound was checked."}, "notes": ["One atom of Sr took the place of one of Hf or Rh in a supercell of 54 atoms that repeats every 9.8 Å, and the atoms were relaxed in the fixed cell. Each of two unlike sites was calculated.", "The values leave out spin–orbit coupling.", "The remaining notes are on the crystal's structure and ground state.", "A real form can lie above another if it is made at high pressure or temperature. DFT can also misrank two forms, as r²SCAN puts rutile above anatase, and hcp Co above bcc."], "caution": "Some of these results are doubtful; see the notes after them.", "structure": {"cell": {"a": 3.254}, "sites": [["Hf", "1a", 0, 0, 0], ["Rh", "1b", 0.5, 0.5, 0.5]], "relaxed_in": "r²SCAN", "starting_structure": "a measured one from the Crystallography Open Database"}, "values": {"replaces": "Hf", "heat_of_solution_from_its_element_eV": 1.07, "chemical_potential_of_the_replaced_atom_for_that_heat_from_its_element_eV": -0.45, "heat_of_solution_at_saturation_eV": 1.07, "change_of_volume_Å3_per_solute_atom": 12.0}, "ground_state": {"method": "r²SCAN", "program": "dft", "energy_above_hull_meV_per_atom": 71, "magnetic_order": "none"}, "notes_on_the_results": {"notes": ["Its heat of solution on Hf is 1.07 eV, counted from fcc Sr (space group Fm-3m, ferromagnetic in r²SCAN, unlike the real metal; the moments lower that metal by about 8 meV per Sr atom). That is for the growth of the host that favours the solute most, with a chemical potential, counted from the element at 0 K, of −0.45 eV for Hf, in equilibrium with solid Hf₃Rh₄ from Alexandria. The heat would be 3.93 eV on Rh, in the growth that favours each. So those differences needn't be site preferences. The Sr prefers the site of Hf to that of Rh by 3.08 eV where the host is grown poorest in Hf, and the site of Hf to that of Rh by 2.63 eV where it is poorest in Rh. None of the compounds of Sr that were calculated would form first in that growth, so the heat at saturation is the same. The higher the heat at saturation, the less dissolves.", "With the Sr on Hf, relaxing moves the nearest atoms: 8 Rh by 0.24 Å outwards; 6 Hf by 0.01 Å outwards. The Sr stays on the site, and as nearest neighbours has 8 Rh at 3.06 Å and 6 Hf at 3.26 Å. By the cell's stress and the host's bulk modulus, each atom of Sr would swell the crystal by 12.0 Å³, or 70% of a mean atom's volume. For the fixed cell's strain, 0.06 eV has been taken off its energy there. For a large misfit, larger cells changed the heats by up to 0.2 eV in our three tests, and may change them by more. This state has no moments, and no run started with one on the solute.", "On Rh the Sr would change the volume by +13.8 Å³, and has 8 Hf at 2.98 Å and 6 Rh at 3.30 Å.", "No site between the atoms was calculated. Each cell was relaxed again after the Sr had been pushed 0.3 Å off its place, so that no symmetry could hold it. That gained no more than 0.02 eV. A lower form may still have been missed. Zero-point motion and the entropy of vibrations are left out.", "The remaining notes are on the crystal's structure and ground state.", "The crystal lies 71 meV per atom above another structure of this formula, one built by analogy with a form of ZrRh, in space group Cmcm."]}, "run_times": {"this_property": ["Choice of a supercell: 3 s on 16 vCPUs (AMD EPYC).", "r²SCAN single point, 3 runs (2 atoms, 6,912 k-points): 4 to 8 s each on 4 vCPUs (AMD EPYC), summing to 16 s.", "r²SCAN single point, 4 runs (54 atoms): from 20 s (3×3×3 k-mesh, spin-polarised) to 78 s (256 k-points) on 16 vCPUs, summing to 3.0 min.", "r²SCAN relaxation in a fixed cell, 6 runs (54 atoms, 3×3×3 k-mesh): from 15 s (4 steps) to 3.1 min (5 steps) on 16 vCPUs, summing to 7.5 min.", "Together these used 2.8 vCPU-hours.", "Its runs, timed or not, include those on the perfect crystal, but not any shared ones behind its elements' energies and its competing phases."]}}